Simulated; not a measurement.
{"title": "F moving from its neighbour to (*Ge)(*GeF)(*Si)SiF, on bare Si₀.₅Ge₀.₅(100), with buckled dimers (p(2×2)) (after 1 F₂)", "sort": "transfer of an end group", "process": "chemical etching, by neutral molecules or atoms in a vacuum, with no ions, light or solvent", "equation": "(*Ge)(*GeF)(*Si)SiF → (*Ge)(*Si)SiF₂ + *Ge", "notation": "A star marks an atom that is bound to the rest of the solid, a dot a dangling bond, and (g) one molecule or atom in the gas.", "surface": "bare Si₀.₅Ge₀.₅(100), with buckled dimers (p(2×2)). The surface had already been through *Si + *Ge + F₂(g) → *Si–F + *Ge–F. Each earlier step gave the lowest such product that a search found, whatever its barrier.", "series": [{"series": "A surface atom takes a neighbour's end group (the earlier steps: 1 × F₂; the group that moves: F)", "what_changes": "the surface and its site", "here": "bare Si₀.₅Ge₀.₅(100), with buckled dimers (p(2×2)); Si"}, {"series": "A surface atom takes a neighbour's end group (the surface: bare Si₀.₅Ge₀.₅(100), with buckled dimers (p(2×2)); the earlier steps: 1 × X₂; the group that moves: X; the atom: Si)", "what_changes": "the halogen X", "here": "F"}], "method": {"slab": "The slab was cut from the bulk crystal, with 7 atomic layers and an H-capped back. The lowest 2 layers and their H are held. For this record DFT relaxed all but the 32 held atoms of the slab's 74 (Ge₂₈Si₂₈H₁₆F₂), in a periodic cell of 11.07 by 11.07 Å at 90° (1.22 nm²) that is 22.5 Å high. The cell's sides and the held atoms' places were set beforehand, with our DFT code, another plane-wave PAW code.", "dft": "Plane-wave PAW DFT in VASP 6.6.1, with a cutoff of 500 eV, a 2×2 mesh of k-points shifted from Γ by 0.5 and 0.5 of a step, Gaussian smearing of 0.01 eV and a dipole correction. The PAW datasets are VASP's F_GW_new, Ge_GW, Ge_d, H_GW and Si, whose projectors are applied in real space on slabs. Of an element's two, the one with the d shell as valence is for its atoms in the bonds that the search named, those that leave, those bound to N, O or F before the step, and a gas's. Structures were converged on r²SCAN+rVV10's own forces, to 0.03 eV/Å unless a doubt says otherwise, by our optimiser, in which a learned potential only chooses the next point. Each energy is then a single point from a fresh start, with its total moment held at a whole number. Where a closed shell on a slab had orbitals that polarise easily, or a narrow gap, a start with opposed moments was tried too, and a triplet if that won, if the gap was narrow or, in r²SCAN+rVV10, if one atom had filled and empty levels close together. A molecule with a small gap was tried at other total moments. Other methods began from r²SCAN+rVV10's moments, and on a slab kept an open shell's total. The lowest state is given, and that search can miss a lower one. The values in HSE06-D3(BJ), rev-vdW-DF2 and RPBE are such single points on r²SCAN+rVV10's structures, and not those methods' own minima or saddles. RPBE has no dispersion term, so can put a state that dispersion binds, as it does a large adsorbed molecule, far too high. Short launches in RPBE start each run, seed its spins, and print the charges of r²SCAN+rVV10's orbitals, which they then hold still. Their energies and forces, of which VASP can warn, aren't used. HSE06's exact exchange is on VASP's coarser grid (PRECFOCK = Fast), which by an estimate puts about 1% of such cases off by 0.02 to 0.05 eV, or over 10% of a small value.", "search": "Paths were searched with the potential PET-MAD (PET-MAD-S 1.6, learned from r²SCAN without spin), with D3(BJ) added. From 2 choices of reacting atoms it relaxed 95 poses with the bonds half made, tried to climb from 2 of them to saddles, and drove the bonds from 10 other starts, and found 10 paths, repeats included. The choices were of these sorts: from the bonded neighbour; from the neighbour, from which it parts. 3 of the lowest paths were then tried in DFT. The record gives the lowest, preferring those without side reactions. Each saddle has a negative curvature in DFT, and was followed down on both sides. A lower path, or another reaction altogether, may exist. Beside those counts, a second search from 22 new starts, with another learned potential, offered DFT one further path. The lowest product was also sought by a second search, from new starts.", "zero_point_terms": "They are harmonic, from the vibrations of 8 atoms at and around the reacting bonds, with all the others held. DFT's are from central differences of 0.03 Å, which soften the turning of an X–H, so that a free H₂'s or HF's reads up to about 200i cm⁻¹. "}, "known_errors": ["Against seven measured activation energies of eliminations from silanes, halodisilanes and germanes in the gas, r²SCAN+rVV10 with zero-point terms was off by 0.18 eV on average (8%), and missed our mark on the changes between like reactions (0.28 eV off, or about 100% of their mean size). On those molecules ωB97M-V (7%) and CCSD(T) (5%) met our marks. Taking SiF₂, SiCl₂, GeCl₂ or GeBr₂ out of a whole dimer on a perfect (100) terrace needed about twice the energy that their measured desorption temperatures imply (2.1 eV or 93% more, for an assumed prefactor of 10¹⁴ per second), which missed our mark, so a real face probably loses them by another route. These checks, and any counts of repeated searches, are from calculations in our DFT code, another code. The quickest 26 of 28 steps that were searched afresh in both codes had the same sort of outcome, though in one a search found only a part of the path. Their r²SCAN+rVV10 barriers and other energies differed by a mean 0.018 eV (under 2%), and by at most 0.05 eV but for two reaction energies (0.13 and 0.28 eV), whose searches probably found different products. The other 2 weren't compared.", "In a random 44 steps with a whole barrier, a harder search from another seed moved that by a mean 0.04 eV (3%), and lowered no highest saddle by over 0.05 eV, but in two it found only a barrier 0.3 or 0.5 eV (5 or 48%) higher. Of eight with a partial or stray path, it lowered one by 1.05 eV (75% of those barriers' mean). Of 11 with no barrier, it gave a saddle in one. ", "Energies are electronic ones, extrapolated to no smearing, with no zero-point, thermal or entropy terms and no spin–orbit coupling. They hold for this slab and coverage, and the slab's size wasn't varied for this case.", "A surface that earlier steps prepared may not be in its lowest form. "], "doubts": ["The alloy is one random arrangement, with each layer half Ge and every dimer Si–Ge, whereas Ge gathers at a real face."], "reacting_bonds": {"mechanism_searched": "The reacting Si atom takes F from the Ge atom to which it's bonded. The bond between the two is free to part or stay.", "site_and_mechanism": "from the bonded neighbour", "bonds_to_form": ["Si49–F74"], "bonds_to_break": ["Ge52–F74"], "bonds_free_to_break_or_stay": ["Si49–Ge52"]}, "outcome": "One saddle was found on the path.", "values": [{"quantity": "barrier", "definition": "The energy of the saddle less that of the surface before the step.", "eV": {"r²SCAN+rVV10": 1.12, "HSE06-D3(BJ)": 1.22, "rev-vdW-DF2": 0.96, "RPBE": 1.08}, "agreement": "The slab's 3 methods with dispersion span 0.26 eV, or 23% of r²SCAN+rVV10's value.", "zero_point_term_to_add_eV": {"r²SCAN+rVV10": -0.02}}, {"quantity": "reverse barrier", "definition": "The energy of the saddle less that of the path's end.", "eV": {"r²SCAN+rVV10": 1.02, "HSE06-D3(BJ)": 1.09, "rev-vdW-DF2": 0.97, "RPBE": 0.87}, "agreement": "The slab's 3 methods with dispersion span 0.12 eV, or 12% of r²SCAN+rVV10's value.", "zero_point_term_to_add_eV": {"r²SCAN+rVV10": -0.02}}, {"quantity": "reaction energy", "definition": "The energy of the path's end less that of the surface before the step. It's negative where the step releases energy. The product is the minimum in which this path ends, and may not be the lowest.", "eV": {"r²SCAN+rVV10": 0.1, "HSE06-D3(BJ)": 0.13, "rev-vdW-DF2": -0.02, "RPBE": 0.21}, "agreement": "The slab's 3 methods with dispersion lie on both sides of zero, and span 0.15 eV. RPBE, without dispersion, has the same sign as r²SCAN+rVV10.", "zero_point_term_to_add_eV": {"r²SCAN+rVV10": 0.0}}], "rate_constants": {"about": "log₁₀ of rates in s⁻¹ over one saddle at one site, by harmonic transition-state theory. Each takes its method's energies, and r²SCAN+rVV10's quantum vibrations of the atoms that the zero-point terms cover, with those under 50 cm⁻¹ raised to that. The spread is that of the methods with dispersion. It isn't the whole error, since tunnelling, other paths, anharmonic motion and the other atoms' entropy are left out. None is given where a barrier is too low for the theory, or from a molecule that the method binds by under 3kT. They haven't been checked against measurements, and aren't rates of growth or etching.", "tables": [{"of": "From the surface before the step over the saddle.", "rates": [{"celsius": 25, "log10_per_second": {"r²SCAN+rVV10": -5.9, "HSE06-D3(BJ)": -7.5, "rev-vdW-DF2": -3.1, "RPBE": -5.3}, "spread_in_decades": 4.4}, {"celsius": 250, "log10_per_second": {"r²SCAN+rVV10": 2.2, "HSE06-D3(BJ)": 1.2, "rev-vdW-DF2": 3.8, "RPBE": 2.6}, "spread_in_decades": 2.6}, {"celsius": 600, "log10_per_second": {"r²SCAN+rVV10": 6.5, "HSE06-D3(BJ)": 5.9, "rev-vdW-DF2": 7.4, "RPBE": 6.7}, "spread_in_decades": 1.5}]}, {"of": "Backwards from the path's end over the saddle.", "rates": [{"celsius": 25, "log10_per_second": {"r²SCAN+rVV10": -4.4, "HSE06-D3(BJ)": -5.6, "rev-vdW-DF2": -3.6, "RPBE": -1.9}, "spread_in_decades": 2.0}, {"celsius": 250, "log10_per_second": {"r²SCAN+rVV10": 2.9, "HSE06-D3(BJ)": 2.2, "rev-vdW-DF2": 3.3, "RPBE": 4.3}, "spread_in_decades": 1.1}, {"celsius": 600, "log10_per_second": {"r²SCAN+rVV10": 6.8, "HSE06-D3(BJ)": 6.4, "rev-vdW-DF2": 7.0, "RPBE": 7.6}, "spread_in_decades": 0.6}]}]}, "notes": ["A separate search over sites and conformers found no product of this equation alone that lies more than 0.05 eV below this path's."], "states": {"about": "All of these are r²SCAN+rVV10's, unless a key names another method. An atom's number is its place in the cell, and a bonded neighbour is any atom within about 1.3 times the sum of the covalent radii, which at a saddle can be a mere contact. Energies count from the surface before the step, with any arriving gas far away. An imaginary wavenumber is from DFT's curvature along a direction that the optimiser's model gave, so its size is roughly a lower limit. A slab's gap and edges are those of the whole thin slab at its k-points, surface states and underside included, so they aren't the material's own. Those points omit Γ, so they can overstate even the slab's gap, and serve only to compare states. The dipole is the whole cell's, and is positive where its positive end is on top. Bader's charges are left out where their basins were doubtful, and on a slab with covalent bonds between like atoms, where their signs can mislead. Hirshfeld's are on another scale, and are usually several times smaller. ", "in_order": [{"state": "the surface before the step", "is": "a minimum", "energy_eV": 0.0, "lengths_Å": {"Si49–F74": 3.51, "Ge52–F74": 1.76, "Si49–Ge52": 2.47}, "bonded_neighbours_Å": {"Si49": "F73 1.61, Si42 2.36, Ge41 2.41, Ge52 2.47", "Ge52": "F74 1.76, Ge44 2.45, Ge45 2.46, Si49 2.47", "F74": "Ge52 1.76"}, "hirshfeld_charges_e": {"Si49": 0.19, "Ge52": 0.19, "F74": -0.26}, "gap_eV": {"r²SCAN+rVV10": 0.67, "HSE06-D3(BJ)": 1.04}, "band_edges_from_the_vacuum_eV": {"r²SCAN+rVV10": {"highest_filled": -5.73, "lowest_empty": -5.07}, "HSE06-D3(BJ)": {"highest_filled": -5.9, "lowest_empty": -4.86}}, "dipole_e_Å": -0.51}, {"state": "the path's start", "is": "a minimum", "energy_eV": 0.0, "lengths_Å": {"Si49–F74": 3.5, "Ge52–F74": 1.76, "Si49–Ge52": 2.47}}, {"state": "the saddle", "is": "a saddle", "energy_eV": 1.12, "lengths_Å": {"Si49–F74": 2.09, "Ge52–F74": 1.96, "Si49–Ge52": 2.43}, "angles_deg": {"Ge52–F74–Si49": 73, "Ge52–Si49–F74": 51}, "imaginary_wavenumber_per_cm": 223, "bonded_neighbours_Å": {"Si49": "F73 1.61, F74 2.09, Si42 2.36, Ge41 2.42, Ge52 2.43", "Ge52": "F74 1.96, Si49 2.43, Ge44 2.44, Ge45 2.44", "F74": "Ge52 1.96, Si49 2.09"}, "hirshfeld_charges_e": {"Si49": 0.22, "Ge52": 0.15, "F74": -0.21}, "gap_eV": {"r²SCAN+rVV10": 0.71, "HSE06-D3(BJ)": 1.07}, "dipole_e_Å": -0.4}, {"state": "the path's end", "is": "a minimum", "energy_eV": 0.1, "lengths_Å": {"Si49–F74": 1.6, "Ge52–F74": 3.05, "Si49–Ge52": 3.0}, "bonded_neighbours_Å": {"Si49": "F74 1.60, F73 1.62, Si42 2.37, Ge41 2.42", "Ge52": "Ge44 2.44, Ge45 2.45", "F74": "Si49 1.60"}, "hirshfeld_charges_e": {"Si49": 0.28, "Ge52": 0.12, "F74": -0.2}, "gap_eV": {"r²SCAN+rVV10": 0.69, "HSE06-D3(BJ)": 1.06}, "dipole_e_Å": -0.31}]}, "structures": {"about": "Positions in Å of the reacting groups and the atoms that hold them, with the vacuum along +z. The minima and saddles are r²SCAN+rVV10's. The slab is periodic in its plane, so two bonded atoms may be printed a cell apart.", "the path's start": "Ge41 4.14 4.00 14.02; Si42 7.03 6.91 13.89; Ge44 6.89 1.42 13.97; Ge45 9.68 4.26 13.83; Si49 5.97 5.16 15.07; Ge52 7.73 3.43 15.10; F73 5.65 5.57 16.59; F74 8.20 3.05 16.75", "the saddle": "Ge41 4.12 4.01 14.04; Si42 7.03 6.94 13.90; Ge44 6.87 1.34 14.03; Ge45 9.76 4.26 13.86; Si49 5.87 5.28 15.12; Ge52 7.56 3.58 14.68; F73 5.25 5.93 16.44; F74 7.11 4.25 16.46", "the path's end": "Ge41 4.12 4.04 14.07; Si42 7.00 6.93 13.92; Ge44 6.97 1.37 14.01; Ge45 9.74 4.17 13.87; Si49 5.45 5.70 15.23; Ge52 7.56 3.60 14.83; F73 4.32 6.82 15.58; F74 5.91 5.34 16.72"}, "run_times": ["search for the lowest product with the learned potential PET-MAD and D3(BJ), 2 runs (74 atoms): 154 to 192 s each on 16 vCPUs (AMD EPYC).", "r²SCAN+rVV10 relaxation in VASP, with the learned potential PET-MAD choosing the steps (72 atoms): 649 s on 16 vCPUs (AMD EPYC).", "r²SCAN+rVV10 single point in VASP, after a rough start in RPBE, 11 runs (72 to 74 atoms): 698 to 2,025 s each on 32 vCPUs (AMD EPYC, Intel Xeon).", "r²SCAN+rVV10 relaxation of a molecule in VASP, with the learned potential PET-MAD choosing the steps (2 atoms): 123 s on 8 vCPUs (AMD EPYC).", "r²SCAN+rVV10 single point of a molecule in VASP, after a rough start in RPBE (2 atoms): 95 s on 8 vCPUs (AMD EPYC).", "r²SCAN+rVV10 relaxation in VASP, with the learned potential PET-MAD choosing the steps, 7 runs (74 atoms): 274 to 542 s each on 32 vCPUs (AMD EPYC, Intel Xeon).", "relaxations with the learned potential PET-MAD and D3(BJ) (74 atoms): 79 s on 8 vCPUs (AMD EPYC).", "search for the step's paths with the learned potential PET-MAD and D3(BJ) (74 atoms): 566 s on 16 vCPUs (AMD EPYC).", "starts for a second search with the learned potential PET-MAD and D3(BJ) (74 atoms): 257 s on 8 vCPUs (AMD EPYC).", "searches for saddles and their ends with a learned potential, and not DFT (74 atoms): 18 s on one shared H100.", "single points on a second search's paths with the learned potential PET-MAD and D3(BJ) (74 atoms): 27 s on 4 vCPUs (AMD EPYC).", "r²SCAN+rVV10 search for saddles and their ends in VASP, with the learned potential PET-MAD choosing the steps (74 atoms): 2,522 s on 32 vCPUs (AMD EPYC).", "first guesses at the step's saddles with the learned potential PET-MAD and D3(BJ) (74 atoms): 197 s on 16 vCPUs (AMD EPYC).", "relaxations with a learned potential, and not DFT (74 atoms): 22 s on one shared H100.", "checks of the proposed structures with the learned potential PET-MAD and D3(BJ) (74 atoms): 12 s on 8 vCPUs (Intel Xeon).", "rev-vdW-DF2 single point in VASP, after a rough start in RPBE, 3 runs (74 atoms): 617 to 646 s each on 16 vCPUs (AMD EPYC, Intel Xeon).", "RPBE single point in VASP, after a rough start in RPBE, 3 runs (74 atoms): 382 to 502 s each on 16 vCPUs (AMD EPYC, Intel Xeon).", "HSE06-D3(BJ) single point in VASP, after a rough start in RPBE, 3 runs (74 atoms): 712 to 1,273 s each on 32 vCPUs (AMD EPYC).", "r²SCAN+rVV10 force constants by finite differences in VASP, 3 runs (74 atoms): 2,951 to 7,595 s each on 32 vCPUs (AMD EPYC, Intel Xeon)."]}